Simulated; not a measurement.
{"formula": "Ru2TaSn", "space_group": "I4/mmm", "property": "Bader charges", "method": {"name": "r²SCAN, with Bader's analysis of the density", "program": "our DFT code", "known_error": "In our tests on over 100 crystals, our DFT code's and VASP's mean charges of an element differed by 0.01 e in the median, and by about 0.3 e at most, in perchlorates, where our DFT code's match a calculation with all the electrons."}, "notes": ["A Bader charge is not an oxidation state: in a salt it's usually smaller, and in an alloy it also counts how the atoms share the space.", "Our own script averages the atoms' charges, and gives any maximum of the density on a bond between two like atoms of a non-metal or metalloid to those atoms.", "Electrons between the atoms, as in an electride, count as an atom's unless the density has a maximum there.", "The values leave out spin–orbit coupling."], "structure": {"cell": {"a": 4.294, "c": 6.925}, "sites": [["Ru", "4d", 0, 0.5, 0.25], ["Ta", "2a", 0, 0, 0], ["Sn", "2b", 0, 0, 0.5]], "relaxed_in": "r²SCAN", "starting_structure": "a calculated one from the Open Quantum Materials Database"}, "values": {"mean_charges_e": {"Ru": -0.89, "Ta": 1.36, "Sn": 0.42}, "mean_basin_volumes_Å3": {"Ru": 17.5, "Ta": 13.3, "Sn": 15.6}}, "ground_state": {"method": "r²SCAN", "program": "our DFT code", "energy_above_hull_meV_per_atom": 0, "magnetic_order": "none"}, "run_times": {"this_property": ["Our DFT code, r²SCAN single point with Bader charges (4 atoms, 3,456 k-points): 20 s on 4 vCPUs (AMD EPYC)."]}}